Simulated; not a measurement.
{"reaction": "IrCl(CO)2 → Ir(CO)2 + Cl", "what": "Loss of Cl from dicarbonylchloroiridium as a radical, in the gas", "ligands": {"CO": "carbonyl"}, "about": "Each species is calculated as one uncharged molecule in vacuum, in its lowest form found, whatever its form in a real solid, liquid or vapour. Molecules are chosen to fill series, and some have never been made.", "series": ["Loss of X from Ir(CO)2X as a radical, in the gas"], "method": {"program": "The DFT code, in Gaussian basis sets, with all electrons and scalar relativity (X2C).", "structures": "Shapes, conformers and spins were searched with the learned potential OrbMol-v2. The lowest few of each spin were then relaxed in PBE0-D3(BJ), which also gave the harmonic vibrations. That used x2c-TZVPPall on C and H, and the energies' basis on other atoms.", "energies": "Single points on those structures, each with a search for lower electronic states, in x2c-TZVPPall (quadruple zeta from K on) with added diffuse functions, and with no counterpoise correction. Open shells are unrestricted, and so is a singlet where that lowers it. Each species has the spin that is lowest in ωB97M-V, which is the main method. ωB97M(2) is a double hybrid. Its second-order term can fail badly for a partly filled d shell, above all in the first row.", "CCSD(T)": "On restricted Hartree–Fock orbitals, in x2c-TZVPPall, plus MP2's change on going to x2c-QZVPPall with added diffuse functions. Hf to Hg instead have cc-pwCVTZ-PP and cc-pwCVQZ-PP, with core potentials. The valence is correlated, with any shells just under it, and the rest is frozen. It isn't extrapolated to a complete basis.", "thermal_terms": "An ideal gas at 1 bar, of rigid rotors with PBE0-D3(BJ)'s unscaled harmonic vibrations. The entropy of modes under about 100 cm⁻¹ is damped by Grimme's formula. Only one conformer counts, so entropies and free energies of floppy molecules are rough. All the methods share these terms, and the spin–orbit shift.", "charges_and_bond_orders": "Intrinsic charges and spin populations come from the DFT code's own form of intrinsic atomic orbitals, and bond orders are Wiberg–Mayer indices in similar orbitals.", "spin_orbit_coupling": "Its shift is that of self-consistent two-component PBE0, in a triple-zeta basis with spin–orbit core potentials on heavy atoms. A light degenerate radical has its first-order lowering instead, and a free F, Cl or Br atom has its hydride's shift plus that lowering (an atom's from the DFT code's built-in PBE atom)."}, "check_against_measurements": "This reaction counts as unchecked, as the check had too few cases like it. On 30 measured transition metals' bond enthalpies (nearly all to F, Cl or methyl, and none of them to Zr or Hf), ωB97M-V is off by a mean of 18 kJ/mol (4.8%), and passes the marks that were set beforehand.", "check_of_the_search": "Of 139 random reactions that were searched again, with 2.5 times the effort and other random starts, 0 of 263 species and 2 of 32 saddles came out over 4 kJ/mol lower. The largest fall in a barrier was 41 kJ/mol (13%). The reaction enthalpies moved by a mean of 0.1 kJ/mol (0.04%). That leaves out 1 whose repeat hadn't ended.", "doubts": ["Some of these results are doubtful; see the notes after them."], "products_less_reactants": {"enthalpy_at_298_K_kJ_per_mol": {"ωB97M-V": 365.7, "PBE0-D3(BJ)": 386.6, "r²SCAN-D4": 403.1, "ωB97M(2)": 389.6, "CCSD(T)": 377.0}, "agreement": "The 5 values agree on its sign. They span 37 kJ/mol, or 10% of ωB97M-V's.", "its_parts_kJ_per_mol": {"ωB97M-V electronic energy": 402.0, "spin–orbit shift": -33.2, "PBE0-D3(BJ) zero-point energy": -6.9, "heating to 298 K": 3.9}, "PBE0-D3(BJ)_entropy_at_298_K_J_per_mol_K": 119, "ωB97M-V_Gibbs_energy_at_1_bar_kJ_per_mol": {"298 K": 330, "500 K": 306, "700 K": 281}, "D3(BJ)_dispersion's_part_of_PBE0's_value_kJ_per_mol": 5.9}, "the_broken_bond_in_PBE0-D3(BJ)": {"ligand": "Cl", "distances_Å": {"Ir–Cl": 2.21}, "bond_order": 0.61, "relaxed_force_constant_N_per_m": 282, "ligand's_intrinsic_charge_e": -0.46, "ligand's_Bader_charge_e": -0.49, "electronic_energy_to_part_the_unrelaxed_fragments_kJ_per_mol": 511, "their_relaxation_afterwards_kJ_per_mol": {"the rest": -89, "the ligand": 0}}, "ceilings_on_the_rate": {"method": "A rough ceiling, as no path was searched: the equilibrium constant, times the rate at which the two products would rejoin if every collision of hard spheres 5 Å across did so, and at most kT/h. A barrier to rejoining, a change of spin or the need to line up makes the real rate lower, perhaps by powers of ten. It's the forward rate alone, in the high-pressure limit, so a small molecule at a reactor's pressure can be far slower, and a surface far faster. The rates aren't checked against measurements, and an error of 10 kJ/mol changes one 8-fold at 300 °C. The methods share their entropies, whose error can be tenfold too, and isn't in the spread.", "200 °C": {"log10_of_the_rate_per_s": {"ωB97M-V": -24.3, "PBE0-D3(BJ)": -26.6, "r²SCAN-D4": -28.4, "ωB97M(2)": -26.9, "CCSD(T)": -25.5}, "spread_across_methods_in_powers_of_ten": 4.1, "in_ωB97M-V": {"set_by": "the products' parting", "ΔH_kJ_per_mol": 367, "log10_of_the_prefactor_of_exp(−ΔH/RT)_per_s": 16.3}}, "300 °C": {"log10_of_the_rate_per_s": {"ωB97M-V": -17.2, "PBE0-D3(BJ)": -19.1, "r²SCAN-D4": -20.6, "ωB97M(2)": -19.4, "CCSD(T)": -18.3}, "spread_across_methods_in_powers_of_ten": 3.4, "in_ωB97M-V": {"set_by": "the products' parting", "ΔH_kJ_per_mol": 368, "log10_of_the_prefactor_of_exp(−ΔH/RT)_per_s": 16.3}}, "400 °C": {"log10_of_the_rate_per_s": {"ωB97M-V": -12.3, "PBE0-D3(BJ)": -13.9, "r²SCAN-D4": -15.2, "ωB97M(2)": -14.2, "CCSD(T)": -13.2}, "spread_across_methods_in_powers_of_ten": 2.9, "in_ωB97M-V": {"set_by": "the products' parting", "ΔH_kJ_per_mol": 368, "log10_of_the_prefactor_of_exp(−ΔH/RT)_per_s": 16.3}}}, "species": [{"species": "IrCl(CO)2", "name": "dicarbonylchloroiridium", "formula": "C2ClIrO2", "spin": "singlet", "spins_tried": ["singlet", "triplet"], "starts_relaxed": {"by the learned potential": 22, "by DFT, until clearly higher": 10}, "in_PBE0-D3(BJ)": {"bonds_to_the_centre": [{"ligand": "Cl", "count": 1, "distances_Å": {"Ir–Cl": 2.21}, "bond_order": 0.61, "relaxed_force_constant_N_per_m": 282, "ligand's_intrinsic_charge_e": -0.46}, {"ligand": "CO", "count": 2, "distances_Å": {"Ir–C": 1.811}, "bond_order": 1.22, "relaxed_force_constant_N_per_m": 369, "ligand's_intrinsic_charge_e": 0.0}], "angles_degrees": {"C–Ir–C": [83], "C–Ir–Cl": [138]}, "centre's_charge_e": {"intrinsic": 0.45, "Bader": 0.64}, "dipole_moment_D": 0.87, "highest_filled_level_eV": -7.91, "orbital_gap_eV": 4.7, "zero_point_energy_kJ_per_mol": 49.3, "entropy_at_298_K_J_per_mol_K": 354, "strongest_harmonic_infrared_bands_[cm⁻¹,km/mol]": [[398, 46], [584, 34], [685, 12], [2108, 1020], [2178, 627]], "atoms_Å": "Ir 0.000 0.000 0.000; Cl 0.476 1.300 -1.723; C 0.823 -0.638 1.482; O 1.398 -1.006 2.397; C -1.405 -0.955 0.631; O -2.326 -1.535 0.974"}}, {"species": "Ir(CO)2", "name": "dicarbonyliridium", "formula": "C2IrO2", "spin": "doublet", "⟨S²⟩_in_ωB97M-V": 0.754, "starts_relaxed": {"by the learned potential": 16, "by DFT, until clearly higher": 6}, "in_PBE0-D3(BJ)": {"bonds_to_the_centre": [{"ligand": "CO", "count": 2, "distances_Å": {"Ir–C": 1.907}, "bond_order": 0.9, "relaxed_force_constant_N_per_m": 294, "ligand's_intrinsic_charge_e": -0.01}], "angles_degrees": {"C–Ir–C": [180]}, "centre's_charge_e": {"intrinsic": 0.02, "Bader": 0.24}, "centre's_intrinsic_spin_population": 1.06, "dipole_moment_D": 0.0, "highest_filled_level_eV": -6.59, "orbital_gap_eV": 3.29, "zero_point_energy_kJ_per_mol": 42.4, "entropy_at_298_K_J_per_mol_K": 309, "strongest_harmonic_infrared_bands_[cm⁻¹,km/mol]": [[419, 161], [2113, 2260]], "atoms_Å": "Ir 0.000 0.000 0.000; C -1.595 0.411 0.961; O -2.544 0.655 1.533; C 1.595 -0.411 -0.962; O 2.544 -0.655 -1.534"}}, {"species": "Cl", "name": "chlorine atom", "formula": "Cl", "smiles": "[Cl]", "spin": "doublet", "⟨S²⟩_in_ωB97M-V": 0.752}], "notes_on_the_results": {"doubts": ["Ir(CO)2 has a degenerate ground state, whose spin–orbit lowering (about 42 kJ/mol to first order) is treated only roughly, and may be missed in part or wholly. Every method shares that error."]}, "run_times": ["search over shapes, conformers and spins, with the learned potential OrbMol-v2, 2 runs (5 to 6 atoms): 24 to 39 s each on 4 vCPUs (AMD EPYC).", "PBE0-D3(BJ) relaxations and vibrations, in the DFT code, 3 runs (1 to 6 atoms): 5 to 2,210 s each on 4 vCPUs (AMD EPYC, Intel Xeon).", "single points in four functionals, with PBE0's charges and bond orders, in the DFT code, 3 runs (1 to 6 atoms): 7 to 365 s each on 4 vCPUs (AMD EPYC, Intel Xeon).", "PBE0 single points without and with spin–orbit coupling, in the DFT code, 3 runs (2 to 6 atoms): 3 to 34 s each on 4 vCPUs (AMD EPYC).", "CCSD(T) in a triple-zeta basis, and MP2 in a quadruple-zeta one, in the DFT code (6 atoms): 54 s on 16 vCPUs (AMD EPYC).", "CCSD(T) in a triple-zeta basis, and MP2 in a quadruple-zeta one, in the DFT code (5 atoms): 175 s on 8 vCPUs (AMD EPYC).", "CCSD(T) in a triple-zeta basis, and MP2 in a quadruple-zeta one, in the DFT code (1 atoms): 4 s on 4 vCPUs (AMD EPYC).", "PBE0-D3(BJ) single points of the two unrelaxed fragments, in the DFT code (5 atoms): 13 s on 4 vCPUs (AMD EPYC)."]}